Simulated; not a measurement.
{"subject": "Diffusion of one Ta adatom at a B step (with a triangular microfacet) of Al(111)", "series": ["Adatoms at a B step (with a triangular microfacet) of Al(111), in which the adatom changes", "Ta adatoms at a B step (with a triangular microfacet) of metals' close-packed faces, in which the substrate's metal changes"], "substrate": "The cell has Al₉₆ and one adatom, in 11.28 × 13.23 Å at 90°, and is 25.3 Å high. It was cut from the fcc crystal (a = 3.990 Å in r²SCAN+rVV10), with close-packed rows along x, and its lowest 48 atoms are held. The slab is the vicinal (3 3 2) face, whose straight steps have no kinks and lie only five or six rows apart. The clean slab was relaxed in each semilocal method, also from one random shake, which found nothing lower by over 0.02 eV. No other reconstruction was tried, whatever the real face does.", "method": {"r²SCAN+rVV10": "Plane-wave PAW in the DFT code, with a cutoff of 450 eV (the middle of a smooth one), 3 × 3 k-points centred on Γ, Gaussian smearing of 0.15 eV extrapolated to zero, and a dipole correction. Spin is collinear, with a free moment. Each site and saddle is converged to 0.03 eV/Å on DFT's own forces, and each saddle's DFT curvature along its path is negative or nearly zero, unless a doubt says otherwise. Forces had an SCF tolerance of 1e-6 eV an atom, which is looser than the default. Each energy had the default, and the program's search for lower electronic states.", "PBEsol": "Converged in the same way at its own lattice constant (+0.6%), with a cutoff of 420 eV. r²SCAN+rVV10's points didn't give its barriers, so it had a search of its own, from those paths.", "RPBE": "Converged in the same way at its own lattice constant (+1.9%), with a cutoff of 420 eV. r²SCAN+rVV10's points didn't give its barriers, so it had a search of its own, from those paths.", "search": "The learned potential PET-MAD-S v1.6.0, corrected to this case's 44 r²SCAN+rVV10 points, proposed the structures. From 18 unlike places it found 8 sites and traced 13 paths between sites. Exchange with the surface's atoms isn't covered. Every energy here is DFT's, but which sites a saddle joins, and the stability of each point in other directions, rest on that corrected potential.", "left_out": "The energies have no zero-point or thermal part, and no spin–orbit coupling. The cell is neutral, and the surface has no defects but those named."}, "known_errors": ["Against 5 measured barriers along steps, r²SCAN+rVV10's median error is 35% (0.27 eV), and against 10 measured Ehrlich–Schwoebel barriers it is 0.15 eV (120% of their mean size), with 0.68 eV the worst. PBEsol's are 39% and 136%, and RPBE's 30% and 98%. Always guessing the median measured value would err by 18% and 0.05 eV (44%), so both miss our marks. It was noticed afterwards that one measured descent probably counts from a trap at the step's brink. Counted so, r²SCAN+rVV10's median error falls to 0.10 eV (85%), which still misses. Real steps have kinks, at which descent can be easier. On flat faces, mostly of metals, r²SCAN+rVV10's barriers have a median error of 26% against 87 measurements, which misses our mark of 20%.", "Against 26 measured adsorption energies of metal atoms, nearly all on metals, r²SCAN+rVV10's median error is 26% (0.53 eV; always guessing the measured median gives 15%), and it binds too strongly in 21. That misses our mark of 10%.", "A harder search from other starts, begun on another potential, was made for 7 random cases of this sort (1 slower one had not ended, and may do worse). It changed none of 27 barriers by over 0.03 eV, and 1 more had a value in only one of the searches. Rearranged structures are only met by chance, and it met one over 0.1 eV below the usual search's lowest in none of those cases.", "In 4 random cases at steps, one more layer with a finer k-mesh and more vacuum changed barriers by a mean of 0.02 eV (4% of their mean size) and at most 0.05 eV, and adsorption energies by a mean of 0.01 eV (1% or less of their mean size) and at most 0.01 eV. It changed one case's Ehrlich–Schwoebel barriers by more, from +0.09 to -0.06 eV by a hop, and from -0.07 to -0.16 by exchange. Wider terraces weren't tried. "], "meanings": "An adsorption energy is from the clean slab and the free atom, and is negative where the atom binds. The terrace's hop runs along the step, between the first and second rows behind the edge's own. A barrier for descending counts from the lowest site at the brink, or from the terrace's if the brink has none. An Ehrlich–Schwoebel barrier is the descent's saddle less that of the terrace's hop. In an exchange the adatom takes the place of an atom of the edge, and pushes it out to the step's foot. Exchange on the terrace and along the foot isn't covered, though on some (100) faces it is the terrace's easier move.", "doubts": ["Some of these results are doubtful; see the notes after them."], "energies_eV": {"barrier for hopping on the terrace": {"r²SCAN+rVV10": 0.187, "RPBE": 0.17}, "barrier for hopping along the step's foot": {"r²SCAN+rVV10": 0.257, "PBEsol": 0.307, "RPBE": 0.262}, "energy at the step's foot, from the terrace": {"r²SCAN+rVV10": -1.712, "PBEsol": -1.669, "RPBE": -1.547}, "adsorption energy at the step's foot": {"r²SCAN+rVV10": -6.041, "PBEsol": -6.811, "RPBE": -5.554}, "adsorption energy in the rearranged structure": {"r²SCAN+rVV10": -8.63}}, "not_found": ["r²SCAN+rVV10 has no barrier for descending by a hop, as the paths that were tried lead down into a rearranged structure.", "PBEsol has no barrier for descending by a hop, as the paths that were tried lead down into a rearranged structure.", "RPBE has no barrier for descending by a hop, as the paths that were tried lead down into a rearranged structure."], "agreement_between_methods": ["The barrier for hopping along the step's foot spans 0.050 eV among these 3 methods, or 18% of their mean size.", "The adsorption energy at the step's foot spans 1.257 eV among these 3 methods, or 20% of their mean size.", "They agree on the sign of each energy that more than one of them gives."], "sites_and_saddles_in_r²SCAN+rVV10": {"terrace site": {"nearest_neighbours_A": "1 Al at 2.38", "distance_beyond_the_edge's_row_A": -4.93, "height_over_the_edge's_row_A": 1.57, "most_displaced_atom_of_the_slab": "Al, by 0.84 Å", "adatom's_Hirshfeld_moment_muB": 0.0, "change_in_the_work_function_eV": -0.12, "atoms_around_the_adatom_A": "Ta 0.00 0.00 0.00; Al -0.01 0.55 -2.31; Al 1.35 -1.96 -1.65; Al -1.35 -1.96 -1.64; Al -2.71 0.26 -1.12; Al 2.71 0.26 -1.13; Al 1.34 2.51 -0.79; Al -1.35 2.51 -0.79"}, "saddle on the terrace": {"energy_over_the_terrace_site_eV": 0.187, "nearest_neighbours_A": "1 Al at 2.42, 1 Al at 2.70, 1 Al at 2.71, 1 Al at 2.90", "distance_beyond_the_edge's_row_A": -4.58, "height_over_the_edge's_row_A": 1.67, "most_displaced_atom_of_the_slab": "Al, by 0.67 Å", "adatom's_Hirshfeld_moment_muB": 0.76, "cell's_moment_muB": 0.89, "change_in_the_work_function_eV": -0.18, "adatom's_rough_share_of_the_motion_along_the_path": 0.51, "atoms_around_the_adatom_A": "Ta 0.00 0.00 0.00; Al -0.75 0.13 -2.30; Al 2.29 0.05 -1.42; Al 0.87 2.33 -1.08; Al 0.76 -2.17 -1.76; Al -1.85 2.19 -0.87; Al -1.99 -2.30 -1.96; Al -3.41 0.03 -1.52"}, "site at the step's foot": {"energy_over_the_terrace_site_eV": -1.712, "nearest_neighbours_A": "2 Al at 2.59, 1 Al at 2.61, 1 Al at 2.70, 2 Al at 2.83, 1 Al at 2.93", "distance_beyond_the_edge's_row_A": 1.45, "height_over_the_edge's_row_A": -0.43, "most_displaced_atom_of_the_slab": "Al, by 1.29 Å, with its neighbours 1 Ta at 2.61 Å", "adatom's_Hirshfeld_moment_muB": 0.0, "change_in_the_work_function_eV": -0.02, "atoms_around_the_adatom_A": "Ta 0.00 0.00 0.00; Al 1.50 -0.09 -2.11; Al -1.52 -0.08 -2.10; Al 0.00 -2.34 1.15; Al -0.01 2.29 -1.43; Al 2.46 -1.40 0.10; Al -2.46 -1.39 0.10; Al -0.01 -2.34 -1.76; Al 2.82 2.22 -1.39; Al -2.84 2.23 -1.41"}, "saddle along the step's foot": {"energy_over_the_terrace_site_eV": -1.454, "nearest_neighbours_A": "1 Al at 2.55, 1 Al at 2.60, 1 Al at 2.61, 1 Al at 2.68, 1 Al at 2.76, 1 Al at 2.87", "distance_beyond_the_edge's_row_A": 1.87, "height_over_the_edge's_row_A": -0.44, "most_displaced_atom_of_the_slab": "Al, by 0.78 Å", "adatom's_Hirshfeld_moment_muB": 0.0, "change_in_the_work_function_eV": -0.02, "adatom's_rough_share_of_the_motion_along_the_path": 0.29, "atoms_around_the_adatom_A": "Ta 0.00 0.00 0.00; Al -1.04 -0.63 -2.24; Al 0.54 -2.46 0.67; Al 0.55 1.98 -1.62; Al 1.84 -0.53 -1.88; Al -2.18 -1.69 0.03; Al -2.18 1.56 -1.01; Al 0.44 -2.97 -2.22; Al 3.23 -1.89 0.14; Al 3.36 1.86 -1.52"}, "rearranged structure": {"energy_over_the_terrace_site_eV": -4.3, "nearest_neighbours_A": "2 Al at 2.81, 3 Al at 2.82, 4 Al at 2.84, 2 Al at 2.86", "distance_beyond_the_edge's_row_A": 0.99, "height_over_the_edge's_row_A": -2.23, "most_displaced_atom_of_the_slab": "Al, by 2.80 Å, with its neighbours 1 Al at 2.67, 2 Al at 2.76, 1 Al at 2.80, 1 Ta at 2.81 Å", "adatom's_Hirshfeld_moment_muB": 0.0, "change_in_the_work_function_eV": 0.02, "atoms_around_the_adatom_A": "Ta 0.00 0.00 0.00; Al 1.32 2.45 0.38; Al 2.80 -0.07 -0.19; Al 1.28 -1.44 2.05; Al -1.44 2.39 0.38; Al -2.82 0.03 0.00; Al 1.36 1.20 -2.18; Al 1.36 -2.44 -0.50; Al -1.42 1.17 -2.16; Al -1.48 -1.37 2.00; Al -1.44 -2.42 -0.51; Al -0.03 -1.22 -2.59; Al 2.46 0.95 2.28; Al -0.03 3.64 -1.82; Al -2.86 -1.24 -2.63; Al 2.81 -1.26 -2.67; Al -0.07 -3.80 1.70"}}, "clean_surface": {"work_function_eV": {"r²SCAN+rVV10": 4.13, "PBEsol": 4.11, "RPBE": 3.99}}, "free_atom": {"moment_muB": {"r²SCAN+rVV10": 3.0, "PBEsol": 3.0, "RPBE": 3.0}}, "notes_on_the_results": {"doubts": ["The search met a structure in which the atom has gone beneath the surface, or displaced or reacted with its atoms, and which is 2.59 eV lower in r²SCAN+rVV10, 2.31 eV lower in PBEsol and 2.15 eV lower in RPBE. So any barriers are those of a metastable adatom, and the barrier to that structure, which wasn't calculated, may be lower.", "In r²SCAN+rVV10, PBEsol and RPBE a path between sites leads down into a rearranged structure, on the corrected potential. It wasn't counted as a hop, so the atom may well sink or react before it hops, and no rates are given.", "At the site at the step's foot one of the slab's atoms has moved by 1.3 Å, so the adatom is partly embedded or the surface has buckled under it."]}, "run_times": ["r²SCAN+rVV10 relaxation of a bulk metal in the DFT code (1 atoms): 7 s on 8 vCPUs (AMD EPYC).", "r²SCAN+rVV10 relaxation of a clean slab (96 atoms): 130 s on 16 vCPUs (AMD EPYC).", "search for sites and paths on the learned potential PET-MAD-S v1.6.0 (97 atoms): 1,587 s on 8 vCPUs (AMD EPYC).", "r²SCAN+rVV10 single points that steer the search in the DFT code, 15 runs (97 atoms): 11 to 22 s each on one H100.", "search for sites and paths on the learned potential PET-MAD-S v1.6.0, corrected to the DFT points so far, 2 runs (97 atoms): 845 to 1,130 s each on 16 vCPUs (AMD EPYC).", "search for sites and paths on the learned potential PET-MAD-S v1.6.0, corrected to the DFT points so far, 9 runs (97 atoms): 298 to 3,540 s each on 8 vCPUs (AMD EPYC, Intel Xeon).", "r²SCAN+rVV10 points that settle a minimum, and its search for lower states, in the DFT code, 4 runs (97 atoms): 31 to 50 s each on one H100.", "r²SCAN+rVV10 points that settle a saddle, and its search for lower states, in the DFT code, 4 runs (97 atoms): 37 to 45 s each on one H100.", "r²SCAN+rVV10 single point of a clean slab, with the search for lower states, in the DFT code (96 atoms): 420 s on 16 vCPUs (Intel Xeon Platinum 8488C).", "r²SCAN+rVV10 states of a free atom in the DFT code (1 atoms): 49 s on 8 vCPUs (AMD EPYC).", "r²SCAN+rVV10 single points for the adatom's vibrations in the DFT code, 2 runs (97 atoms): 19 to 46 s each on one H100.", "PBEsol relaxation of a bulk metal in the DFT code (1 atoms): 5 s on 8 vCPUs (AMD EPYC).", "PBEsol relaxation of a clean slab, 2 runs (96 atoms): 25 to 84 s each on 16 vCPUs (AMD EPYC).", "PBEsol single point of a clean slab, with the search for lower states, in the DFT code (96 atoms): 185 s on 16 vCPUs (Intel Xeon 6975P-C).", "PBEsol states of a free atom in the DFT code (1 atoms): 16 s on 8 vCPUs (AMD EPYC).", "PBEsol points that settle a minimum, and its search for lower states, in the DFT code, 4 runs (97 atoms): 25 to 35 s each on one H100.", "PBEsol points that settle a saddle, and its search for lower states, in the DFT code, 4 runs (97 atoms): 30 to 46 s each on one H100.", "PBEsol single points that steer the search in the DFT code, 4 runs (97 atoms): 11 to 15 s each on one H100.", "RPBE relaxation of a bulk metal in the DFT code (1 atoms): 6 s on 8 vCPUs (AMD EPYC).", "RPBE relaxation of a clean slab, 2 runs (96 atoms): 47 to 169 s each on 16 vCPUs (Intel Xeon, Intel Xeon 6975P-C).", "RPBE single point of a clean slab, with the search for lower states, in the DFT code (96 atoms): 133 s on 16 vCPUs (AMD EPYC).", "RPBE states of a free atom in the DFT code (1 atoms): 17 s on 8 vCPUs (AMD EPYC).", "RPBE points that settle a minimum, and its search for lower states, in the DFT code, 6 runs (97 atoms): 24 to 32 s each on one H100.", "RPBE points that settle a saddle, and its search for lower states, in the DFT code, 6 runs (97 atoms): 25 to 55 s each on one H100.", "RPBE single points that steer the search in the DFT code, 3 runs (97 atoms): 10 to 16 s each on one H100."]}